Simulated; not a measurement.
{"formula": "Cu3(AsO4)2", "space_group": "P-1", "property": "relaxed structure and formation energy", "method": {"name": "r²SCAN", "program": "dft", "known_error": "On oxides and halides in our tests, it missed measured formation enthalpies by 0.07 eV per atom and volumes by 1% on average. Its competing phases and elements may have used any of our builds. Put on one zero, their energies agreed within 0.13 meV per atom in nine of ten, but about one magnetic run in fifty ended in another state."}, "notes": ["A learned potential took the relaxation's first steps, and DFT finished it. No distortion of lower symmetry was looked for, except any that an order of spins or orbitals brings, so the crystal may be unstable against one.", "The hull is built from a list of measured and predicted phases of these elements, in the same method. Most of those were relaxed by a learned potential and then loosely by DFT, which in a few left the potential's cell as it was.", "In our tests the cohesive energies of 22 transition metals missed by 0.4 eV per atom on average, and a compound carries its elements' errors in proportion.", "A label such as Cu1 counts that element's sites, in the structure's order.", "The formation energy is relative to fcc Cu, black As (not its usual form) and O₂ molecules.", "Its gap is called direct or indirect in the zone of the magnetic cell, which is twice as large as the crystal's primitive cell and folds its bands.", "r²SCAN can choose the wrong magnetic order, or give one to a crystal that really has none."], "caution": "Some of these results are doubtful; see the notes after them.", "values": {"formation_energy_eV_per_atom": -1.077, "energy_above_hull_meV_per_atom": 0, "cohesive_energy_eV_per_atom": 4.17, "band_gap_eV": 1.43, "gap_is_direct": false, "least_direct_gap_eV": 1.49, "density_g_per_cm3": 5.04, "volume_Å3_per_atom": 11.87, "magnetic_order": "antiferromagnetic", "kind_of_order_is_decided_in_this_method": true, "net_moment_μB_per_formula_unit": 0.0, "dimensions_of_bonding": 3, "is_polar": false, "nearest_neighbours_Å": {"As–O": 1.66, "Cu–O": 1.91}, "neighbours": {"Cu1": "4 O (2 at 1.91 and 2 at 1.97 Å) [CuO₄ square]", "Cu2": "5 O (4 at 1.92 to 1.97 and 1 at 2.50 Å)", "As": "4 O at 1.66 to 1.73 Å [AsO₄ tetrahedron, angles 102 to 113°]", "O1": "1 As at 1.66 Å and 1 Cu at 1.92 Å (As–O–Cu 123°)", "O2 and O4": "1 As at 1.72 to 1.73 Å and 2 Cu at 1.91 to 1.97 Å", "O3": "1 As at 1.69 Å and 2 Cu at 1.97 and 2.50 Å"}, "shortest_distances_of_other_pairs_Å": {"Cu–Cu": 2.99}, "lowest_mixture_of_other_formulas": [{"formula": "Cu4O(AsO4)2", "space_group": "Pnma", "share_of_atoms": 0.577, "formation_energy_eV_per_atom": -1.023, "structure_is_from": "the Materials Project"}, {"formula": "Cu2As2O7", "space_group": "C2/c", "share_of_atoms": 0.423, "formation_energy_eV_per_atom": -1.108, "structure_is_from": "the Materials Project"}], "energy_above_that_mixture_meV_per_atom": -19}, "measured": ["Measured on Cu3(AsO4)2 (monoclinic, P21/c): density 5.16 g/cm³.", "Measured on Cu3(AsO4)2 (lammerite, P21/c): density 5.18 g/cm³.", "Measured on Cu3(AsO4)2 (P21/c): formation enthalpy -1522.6 kJ/mol (298 K).", "Measured on Cu3(AsO4)2 (P21/c): formation enthalpy -1522.6 kJ/mol, or -1.2139 eV/atom (298 K).", "Measured on Cu3As2O8 (P21/c): volume 11.37 Å³/atom (diffraction).", "Measured on Cu3As2O8 (P21/c): volume 11.89 Å³/atom (diffraction)."], "structure": {"cell": {"a": 5.038, "b": 5.499, "c": 6.344, "alpha": 71.34, "beta": 86.68, "gamma": 68.29}, "sites": [["Cu", "1a", 0, 0, 0], ["Cu", "2i", 0.2623, 0.1997, 0.3288], ["As", "2i", 0.3616, 0.346, 0.7825], ["O", "2i", 0.1426, 0.6635, 0.6392], ["O", "2i", 0.2157, 0.2127, 0.0236], ["O", "2i", 0.315, 0.6551, 0.1607], ["O", "2i", 0.3789, 0.1232, 0.6379]], "relaxed_in": "r²SCAN", "before_relaxation": {"source": "a calculated one from the Materials Project", "space_group": "P-1", "cell": {"a": 5.047, "b": 5.45, "c": 6.36, "alpha": 70.66, "beta": 86.53, "gamma": 68.43}, "sites": [["Cu", "1a", 0, 0, 0], ["Cu", "2i", 0.2633, 0.1972, 0.3293], ["As", "2i", 0.3621, 0.3519, 0.7807], ["O", "2i", 0.1413, 0.6757, 0.6371], ["O", "2i", 0.218, 0.2129, 0.0233], ["O", "2i", 0.3134, 0.6482, 0.1637], ["O", "2i", 0.3773, 0.1281, 0.6369]]}}, "notes_on_the_results": {"notes": ["Through its 4 O, Cu1 shares corners with 4 Cu (Cu–O–Cu 112 to 124°) and 4 As. Through its 5 O, Cu2 shares an edge with 1 Cu, and corners with 2 Cu (Cu–O–Cu 112 to 124°) and 5 As. Through its 4 O, As shares corners with 7 Cu.", "Another structure of this formula, a measured one (COD 9000987) in space group P2_1/c, is level with the crystal, and its volume is about 4% smaller.", "The relaxed crystal is itself among the listed phases, one from the Materials Project, and the Materials Project or the COD lists a sample in its space group.", "Without a U, the gap in r²SCAN of a compound with moments on an open d shell can be several times too narrow."]}, "run_times": {"relaxation_and_ground_state": ["r²SCAN single point, 2 runs (13 atoms): 13 s (120 k-points, light settings) and 18 s (75 k-points, spin-polarised) on 4 vCPUs (AMD EPYC).", "r²SCAN single point, 26 runs (spin-polarised): from 7 s (13 atoms, 144 k-points, light settings) to 29 s (13 atoms, 280 k-points) on 16 vCPUs, summing to 5.5 min.", "r²SCAN relaxation, 3 runs (spin-polarised): from 16 s (13 atoms, 120 k-points, 7 steps) to 22 s (26 atoms, 36 k-points, 6 steps) on 16 vCPUs (AMD EPYC), summing to 57 s.", "r²SCAN single point with band energies, 2 runs (26 atoms, 140 k-points, spin-polarised): 33 s (bands at 53 k-points) and 49 s (bands at 115 k-points) on 16 vCPUs (AMD EPYC).", "Together these used 2.1 vCPU-hours."]}}